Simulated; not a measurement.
{"formula": "La2Zn2I", "space_group": "R-3m", "property": "Bader charges", "method": {"name": "r²SCAN+rVV10, with Bader's analysis of the density", "program": "our DFT code", "known_error": "In our tests on over 100 crystals, our DFT code's and VASP's mean charges of an element differed by 0.01 e in the median, and by about 0.3 e at most, in perchlorates, where our DFT code's match a calculation with all the electrons."}, "notes": ["A Bader charge is not an oxidation state: in a salt it's usually smaller, and in an alloy it also counts how the atoms share the space.", "Our own script averages the atoms' charges, and gives any maximum of the density on a bond between two like atoms of a non-metal or metalloid to those atoms.", "Electrons between the atoms, as in an electride, count as an atom's unless the density has a maximum there.", "The values leave out spin–orbit coupling.", "The remaining notes are on the crystal's structure and ground state.", "r²SCAN+rVV10 can give a metal moments that are too large, or that the real one lacks, and can choose the wrong order."], "caution": "The crystal's structure or ground state is in some doubt; see the notes after the results.", "structure": {"cell": {"a": 4.403, "c": 25.252}, "sites": [["La", "6c", 0, 0, 0.425], ["Zn", "6c", 0, 0, 0.1707], ["I", "3a", 0, 0, 0]], "relaxed_in": "r²SCAN+rVV10", "starting_structure": "a calculated one from the Alexandria database"}, "values": {"mean_charges_e": {"La": 1.33, "Zn": -0.89, "I": -0.88}, "mean_basin_volumes_Å3": {"La": 26.1, "Zn": 22.9, "I": 43.2}}, "ground_state": {"method": "r²SCAN+rVV10", "program": "our DFT code", "energy_above_hull_meV_per_atom": 0, "magnetic_order": "ferromagnetic", "kind_of_order_is_decided_in_this_method": false}, "notes_on_the_results": {"notes": ["The remaining notes are on the crystal's structure and ground state.", "An estimate puts this formula's other structure higher. It rests on a stored DFT result in our DFT code's r²SCAN+rVV10.", "The magnetic order is undecided, since a rougher run with opposed spins, which are slight within the atomic spheres, ended near or below parallel spins and wasn't followed up."]}, "run_times": {"this_property": ["Our DFT code, r²SCAN+rVV10 single point with Bader charges (5 atoms, 1,024 k-points, spin-polarised): 27 s on 16 vCPUs (Intel Xeon)."]}}